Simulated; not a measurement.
{"material": "Pnma NiGe(001) on Fm-3m Pd(100)", "family": "joints between two conductors", "design": {"substrate": "Pd", "film": "NiGe", "fit": 1}, "method": "One abrupt interface between two stoichiometric slabs in vacuum, at 0 K, with the film strained to the substrate. Indices are on the axes of each space group's standard setting. Each crystal was relaxed beforehand in r²SCAN+rVV10 in VASP. The learned potential PET-MAD ranked its faces and endings, and with D3 chose the arrangement, and but for magnetic metals and some other magnets set the film's thinning and inner displacements and each slab's far face, which DFT holds as they are. r²SCAN+rVV10 in our DFT code (PAW, 480 eV, dipole correction) relaxed up to 6 Å on each side of the interface, and the same atoms of each slab alone, for up to three pairs of endings. The values are those of the pair with the highest work of separation less the cost of its two cuts, which is the potential's less what the bare slabs gain in DFT.", "check_against_measurements": {"summary": "The works were compared with published values for 30 pairs. The 6 pairs of solid elements, whose values rest on estimated surface energies, were 0.27 J/m² off (root mean square), but the 24 of a metal on a carbide, nitride or boride, mostly measured as liquid drops and then raised by 28% (the median by which the solid metals' calculated surface energies exceed their liquids' measured surface tensions), were 1.3 J/m² too high on average, and their differences hardly beat predicting none (1.15 against 1.26 J/m²). The work functions of 41 faces, nearly all of elements, were 0.31 eV off, and 0.11 eV too low on average. Works between other compounds, and the distance, are unchecked. About a fifth of the library was added after this comparison: most of its magnets, ordered alloys and semimetals, every crystal of over 24 atoms, and those with Pr, Nd or a noble gas.", "properties": {"work of separation": {"bar": "missed, with an error in a change of 1.18 J/m², against a bar of 0.45 and 1.44 for predicting no change", "least_change_taken_as_resolved": "1.45 J/m²"}, "contact potential": {"bar": "missed, with an error in a change of 0.41 eV, against a bar of 0.30 and 0.82 for predicting no change", "least_change_taken_as_resolved": "0.45 eV"}}}, "warnings": ["Nothing tests how far the two crystals would react in time, or whether this interface could be grown. Other faces, endings or oxygen contents can give very different values."], "substrate": {"formula": "Pd", "space_group": "Fm-3m", "lattice_lengths_A": [3.897, 3.897, 3.897], "face": "(100)", "cells_in_the_ending": 1, "outer_planes_before_relaxing": "Pd, Pd at 1.9 Å", "bare_work_function_eV": 5.18}, "film": {"formula": "NiGe", "space_group": "Pnma", "lattice_lengths_A": [5.315, 3.426, 5.777], "face": "(001)", "cells_in_the_ending": 1, "outer_planes_before_relaxing": "Ge, Ni at 0.6 Å, Ni at 1.3 Å, Ge at 1.9 Å", "on_the_relaxed_bare_face": "each element's outermost atom lies at a depth of 0.0 Å for Ge and 0.8 Å for Ni", "note": "The lattice lengths are the unstrained crystal's, and the bare levels the strained film's.", "bare_work_function_eV": 4.61}, "fit": "3 cells of NiGe(001) on 7 of Pd(100), with [1-10] along [01-3], in 53.2 Å² and 90 atoms; the film is strained by +1.8% and −4.4% in the plane and +1.7% along its normal", "values": {"work_of_separation_J_per_m2": 3.95, "shortest_distance_across_A": 2.33, "contact_potential_eV": -0.57}, "standard_errors": {}, "definitions": {"work_of_separation_J_per_m2": "The energy to part the interface into two relaxed slabs, with the film still strained.", "shortest_distance_across_A": "The shortest distance between an atom of the substrate and one of the film.", "contact_potential_eV": "The film's work function less the substrate's, on the bare faces that join."}, "search": ["the learned potential PET-MAD, with D3's dispersion, relaxed 32 placings, and has a work of separation of 4.07 J/m² for this one", "NiGe ends, before relaxing and in one cell of its face, in Ge, Ni at 0.6 Å, Ni at 1.3 Å, Ge at 1.9 Å"], "other_endings": [], "bonding": "shortest distance across 2.33 Å (Ge–Pd, the film's atom first); contacts within 1.17 times their covalent radii and 0.7 Å of both atoms' shortest: Ge–Pd 22.6 per nm² at 2.33–2.90 Å, Ni–Pd 24.5 per nm² at 2.56–3.03 Å", "structure": {"cell_A": [[2.756, 5.512, 0.0], [-8.267, 2.756, 0.0], [0.0, 0.0, 35.84]], "symbols": "Pd Pd Pd Pd Pd Pd Pd Pd Pd Pd Pd Pd Pd Pd Pd Pd Pd Pd Pd Pd Pd Pd Pd Pd Pd Pd Pd Pd Pd Pd Pd Pd Pd Pd Pd Pd Pd Pd Pd Pd Pd Pd Ge Ni Ni Ge Ge Ni Ni Ge Ge Ni Ni Ge Ge Ni Ni Ge Ge Ni Ni Ge Ge Ni Ni Ge Ge Ni Ni Ge Ge Ni Ni Ge Ge Ni Ni Ge Ge Ni Ni Ge Ge Ni Ni Ge Ge Ni Ni Ge", "substrate_atoms": 42, "positions_from_the_learned_potential_A": [[-4.13, 4.13, 7.0], [-5.51, 2.76, 8.92], [-4.13, 4.13, 10.85], [-5.51, 2.76, 12.78], [-4.16, 4.14, 14.69], [-5.58, 2.72, 17.0], [-4.13, 6.89, 7.0], [-5.51, 5.51, 8.92], [-4.13, 6.89, 10.85], [-5.51, 5.53, 12.78], [-4.09, 6.9, 14.72], [-5.47, 5.46, 16.65], [-1.38, 4.13, 7.0], [-2.75, 2.76, 8.92], [-1.38, 4.13, 10.85], [-2.75, 2.75, 12.79], [-1.36, 4.14, 14.74], [-2.87, 2.8, 16.58], [-4.13, 1.38, 7.0], [-2.75, 5.51, 8.92], [-4.13, 1.38, 10.85], [-2.75, 5.51, 12.78], [-1.4, 6.88, 14.73], [-2.66, 5.56, 16.72], [-6.89, 4.13, 7.0], [-8.27, 2.76, 8.92], [-6.89, 4.13, 10.85], [-0.0, 0.0, 12.8], [-6.87, 4.13, 14.73], [-8.22, 2.77, 16.58], [1.38, 4.13, 7.0], [0.0, 2.76, 8.92], [1.38, 4.13, 10.85], [-0.0, 2.75, 12.79], [1.36, 4.11, 14.73], [0.01, 2.72, 16.84], [-1.38, 1.38, 7.0], [0.0, 5.51, 8.92], [-1.38, 1.38, 10.85], [0.0, 5.51, 12.79], [-1.39, 1.38, 14.74], [-0.03, 5.43, 16.82], [-6.77, 4.66, 28.84], [-0.73, 2.49, 28.21], [1.51, 3.83, 27.59], [-4.46, 6.04, 27.01], [0.08, 2.97, 26.0], [-5.87, 5.18, 25.35], [-3.59, 6.55, 24.69], [-5.91, 7.09, 24.01], [-6.73, 4.64, 23.07], [-0.78, 2.46, 22.42], [1.46, 3.84, 21.77], [-4.54, 6.04, 21.05], [0.08, 2.95, 20.11], [-5.92, 5.1, 19.5], [-3.96, 6.61, 18.75], [1.71, 4.16, 18.18], [-0.34, 4.66, 28.84], [-2.57, 5.25, 28.21], [-3.08, 1.07, 27.59], [-0.79, 0.52, 27.01], [-1.75, 5.72, 26.0], [0.56, 5.18, 25.35], [0.09, 1.04, 24.69], [-2.23, 1.58, 24.01], [-0.36, 4.69, 23.07], [-2.68, 5.22, 22.35], [-3.14, 1.1, 21.74], [-0.75, 0.53, 21.11], [-1.95, 5.78, 20.07], [0.36, 5.34, 19.62], [0.28, 0.86, 18.96], [-1.74, 1.59, 18.23], [-4.93, 1.9, 28.84], [-7.16, 2.49, 28.21], [-4.92, 3.83, 27.59], [-2.62, 3.28, 27.01], [-6.35, 2.97, 26.0], [-4.03, 2.43, 25.35], [-1.75, 3.79, 24.69], [-4.07, 4.34, 24.01], [-4.9, 1.89, 23.11], [-7.19, 2.41, 22.43], [-4.87, 3.78, 21.75], [-2.54, 3.29, 21.02], [-6.13, 2.84, 20.09], [-3.77, 2.26, 19.37], [-1.66, 3.92, 18.75], [-4.06, 4.25, 18.22]], "relaxed_positions_A": [[-4.13, 4.13, 7.0], [-5.51, 2.76, 8.92], [-4.13, 4.13, 10.85], [-5.51, 2.76, 12.78], [-4.15, 4.14, 14.69], [-5.62, 2.73, 17.06], [-4.13, 6.89, 7.0], [-5.51, 5.51, 8.92], [-4.13, 6.89, 10.85], [-5.51, 5.53, 12.78], [-4.08, 6.91, 14.74], [-5.46, 5.48, 16.65], [-1.38, 4.13, 7.0], [-2.75, 2.76, 8.92], [-1.38, 4.13, 10.85], [-2.75, 2.75, 12.79], [-1.35, 4.14, 14.75], [-2.87, 2.8, 16.59], [-4.13, 1.38, 7.0], [-2.75, 5.51, 8.92], [-4.13, 1.38, 10.85], [-2.75, 5.51, 12.78], [-1.39, 6.88, 14.74], [-2.65, 5.58, 16.74], [-6.89, 4.13, 7.0], [-8.27, 2.76, 8.92], [-6.89, 4.13, 10.85], [0.0, 0.0, 12.8], [-6.87, 4.14, 14.75], [-8.25, 2.78, 16.58], [1.38, 4.13, 7.0], [0.0, 2.76, 8.92], [1.38, 4.13, 10.85], [-0.0, 2.75, 12.79], [1.35, 4.11, 14.73], [0.01, 2.72, 16.9], [-1.38, 1.38, 7.0], [0.0, 5.51, 8.92], [-1.38, 1.38, 10.85], [0.0, 5.51, 12.79], [-1.39, 1.39, 14.74], [-0.02, 5.42, 16.85], [-6.78, 4.64, 28.89], [-0.74, 2.47, 28.26], [1.5, 3.81, 27.64], [-4.47, 6.02, 27.06], [0.08, 2.95, 26.05], [-5.88, 5.17, 25.4], [-3.6, 6.53, 24.74], [-5.92, 7.08, 24.06], [-6.75, 4.64, 23.11], [-0.79, 2.44, 22.47], [1.45, 3.83, 21.81], [-4.53, 6.03, 21.1], [0.09, 2.94, 20.13], [-5.91, 5.08, 19.53], [-3.93, 6.58, 18.81], [1.76, 4.17, 18.22], [-0.35, 4.64, 28.89], [-2.57, 5.23, 28.26], [-3.09, 1.05, 27.64], [-0.79, 0.51, 27.06], [-1.76, 5.71, 26.05], [0.55, 5.17, 25.4], [0.08, 1.02, 24.74], [-2.24, 1.57, 24.06], [-0.36, 4.67, 23.12], [-2.68, 5.2, 22.42], [-3.14, 1.08, 21.77], [-0.76, 0.52, 21.14], [-1.95, 5.78, 20.11], [0.36, 5.33, 19.64], [0.27, 0.85, 18.99], [-1.77, 1.58, 18.25], [-4.94, 1.89, 28.89], [-7.17, 2.47, 28.26], [-4.93, 3.81, 27.64], [-2.63, 3.26, 27.06], [-6.36, 2.95, 26.05], [-4.04, 2.41, 25.4], [-1.76, 3.78, 24.74], [-4.08, 4.32, 24.06], [-4.91, 1.88, 23.15], [-7.21, 2.41, 22.48], [-4.88, 3.78, 21.8], [-2.55, 3.28, 21.06], [-6.16, 2.84, 20.15], [-3.8, 2.29, 19.43], [-1.67, 3.9, 18.8], [-4.05, 4.25, 18.21]], "largest_force_eV_per_A": 0.018}, "run_times": ["structure search with the learned potential PET-MAD and D3 (90 atoms): 123 s on 16 vCPUs (AMD EPYC).", "r²SCAN+rVV10 relaxation of a slab in our DFT code, 3 runs (42 to 90 atoms): 32 to 328 s each on 16 vCPUs (AMD EPYC).", "r²SCAN+rVV10 single point of a slab in our DFT code, 3 runs (42 to 90 atoms): 49 to 219 s each on 16 vCPUs (AMD EPYC)."]}